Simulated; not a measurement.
{"formula": "Mn5Cr3O16", "space_group": "Cm", "property": "orbital make-up of the electronic states", "method": {"name": "r²SCAN+U (U = 1.7 eV on Mn and 1 eV on Cr), with Löwdin's projections of the states", "program": "our DFT code", "known_error": "In our tests on eleven compounds of Cr to Ni, VASP's U, which acts on other orbitals than our DFT code's, gave the d states 1 to 9 points more of the valence edge, in one made the lowest empty state another band's, and moved the d states' centre up by up to 0.4 eV and the anion's p down by up to 0.6 in the five where those were compared, while another choice of orbitals often changes a share by 10 to 60% of itself."}, "notes": ["Our DFT code projects the states on free atoms' orbitals, made orthogonal by Löwdin's method, and our own script averages over energy, so counts and shares are approximate.", "A shell's centre is the mean energy of the middle 80% of its filled states, over all its element's atoms, and its marks are the means around their 10% and 90% points. Its count includes its share of the bonds, so a formally empty shell has one too.", "What a shell has below the lowest energy that is counted, as in the 2s bands of N, O and F, is left out, so its count can be short.", "Energies are from the valence-band top, and states are counted down to −12 eV. A shell may have gaps between its marks, so its centre is a mean and needn't be a level. Weight in a distant band can pull a mark far out, and the centre too.", "The U lowers the filled states of the shell that it acts on and raises the empty ones, so these figures depend on its size.", "The shares of the highest filled and the lowest empty state are means over any states that are degenerate with them. Those within 0.3 eV can differ, since a flatter band nearby can outweigh that state.", "The rest of the states lies in shells that aren't named, such as most elements' outer s, or in no orbital, as between the atoms. Most metals' empty p shells aren't projected on, so their neighbours' counts and shares take in part of that weight.", "The remaining notes are on the crystal's structure and ground state.", "In our tests on oxides, the gap in r²SCAN with a U missed measured ones by 0.5 eV on average, and was about as often too wide as too narrow.", "r²SCAN+U can choose the wrong magnetic order, or give one to a crystal that really has none."], "caution": "The crystal's structure or ground state is in some doubt; see the notes after the results.", "structure": {"cell": {"a": 9.899, "b": 5.695, "c": 8.702, "beta": 90.4}, "sites": [["Mn", "2a", 0, 0, 0], ["Mn", "2a", 0.1604, 0, 0.7328], ["Mn", "2a", 0.495, 0, 0.234], ["Mn", "4b", 0.4147, 0.2484, 0.5029], ["Cr", "2a", 0.6662, 0, 0.5142], ["Cr", "4b", 0.2488, 0.2523, 0.0115], ["O", "2a", 0.1584, 0, 0.1181], ["O", "2a", 0.3022, 0, 0.8763], ["O", "2a", 0.3499, 0, 0.3728], ["O", "2a", 0.4919, 0, 0.6159], ["O", "2a", 0.6554, 0, 0.1055], ["O", "2a", 0.8322, 0, 0.397], ["O", "2a", 0.8326, 0, 0.8969], ["O", "2a", 0.9952, 0, 0.6141], ["O", "4b", 0.0674, 0.2839, 0.3747], ["O", "4b", 0.0898, 0.2172, 0.8726], ["O", "4b", 0.2428, 0.2478, 0.6098], ["O", "4b", 0.4118, 0.2447, 0.1104]], "relaxed_in": "r²SCAN+U (U = 1.7 eV on Mn and 1 eV on Cr)", "starting_structure": "a calculated one from the Materials Project"}, "values": {"filled_shells": {"Mn 3d": {"electrons_per_atom": 4.8, "centre_eV": -4.64, "lower_mark_eV": -6.7, "upper_mark_eV": -2.1}, "Cr 3d": {"electrons_per_atom": 3.9, "centre_eV": -3.37, "lower_mark_eV": -6.2, "upper_mark_eV": -0.6}, "O 2p": {"electrons_per_atom": 4.8, "centre_eV": -3.67, "lower_mark_eV": -6.1, "upper_mark_eV": -1.4}}, "shares_within_0.3_eV_of_the_valence_band_top_percent": {"O 2p": 53, "Cr 3d": 40, "Mn 3d": 3, "the rest": 4}, "shares_within_0.3_eV_of_the_conduction_band_bottom_percent": {"Cr 3d": 55, "O 2p": 37, "Mn 3d": 5, "the rest": 3}, "shares_of_the_highest_filled_state_percent": {"O 2p": 50, "Cr 3d": 43, "Mn 3d": 2, "the rest": 4}, "shares_of_the_lowest_empty_state_percent": {"Cr 3d": 53, "O 2p": 36, "Mn 3d": 9, "the rest": 3}, "other_spins_edge_below_the_valence_band_top_eV": 1.08, "other_spins_edge_above_the_conduction_band_bottom_eV": 1.48, "top_and_bottom_have_opposite_spins": false}, "ground_state": {"method": "r²SCAN+U", "program": "our DFT code", "energy_above_hull_meV_per_atom": 77, "magnetic_order": "ferromagnetic"}, "notes_on_the_results": {"notes": ["The remaining notes are on the crystal's structure and ground state.", "The electrons with a U may settle in several states, and this is the lowest that a search found in this cell."]}, "run_times": {"this_property": ["Our DFT code, r²SCAN+U single point with density of states (24 atoms, 144 k-points, 847-point k-mesh for the density of states, spin-polarised): 3.9 min on 16 vCPUs (AMD EPYC)."]}}